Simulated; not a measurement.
{"series": "A free film of a compound in the phase tetragonal (P4₂/nmc) with (101) faces, 4 layers of cations thick, at its crystal's own lattice, bare", "what_changes": "the compound", "about": "These values are gathered from the members' own records, and the series may have further members that aren't given here. A pair of members is compared in the methods that have both. The methods disagree on it if two put it in opposite orders, each by more than any stated margin, and it's otherwise too close to tell if one is within that margin. Signs are counted likewise. A percentage is null where the mean size is within the margin. Agreement between methods doesn't show that they're right.", "quantities": [{"quantity": "the mean surface energy of its two faces, in J/m²", "methods_and_checks": ["Single points, in VASP unless another code is named, on r²SCAN+rVV10 structures that the learned potential PET-MAD searched, at 0 K with static nuclei. One-shot HSE06 is HSE06's energy and levels on r²SCAN+rVV10's orbitals, without self-consistency. r²SCAN+rVV10's bare surface energies, as means over Wulff shapes, against 17 measured on oxides, nearly all by calorimetry on powders: 28% off on average (our mark is 25%), and 7 are too large in size; the changes between them are 79% off (mark 50%), and 37 of 49 go the right way. This missed our marks. The measurements disagree too: monoclinic ZrO2 has 3.45 J/m² by its heat of solution (Radha et al., 2009), and 1.93 by that of adsorbing water (Drazin and Castro, 2015). r²SCAN+rVV10's shifts of the outer atoms, against 18 from diffraction on TiO2, Al2O3, MgO and ZnO: 64% off on average (our mark is 40%), and 12 are too large in size; 16 of 18 have the right sign. This missed our marks. A search with twice the effort, from another seed, found a lower form, by over 0.02 J/m², in 0 of 40 bare films that keep their phase. The largest gain was 0.00 J/m², or 0% of their mean surface energy. The records give the forms so found, but a film with no such start may have missed as much."], "members": [{"member": "HfO2", "r²SCAN+rVV10": 1.552, "r²SCAN": 1.313, "PBEsol": 1.239, "LDA": 1.473, "one-shot HSE06": 1.2, "HSE06": 1.198}, {"member": "ZrO2", "r²SCAN+rVV10": 1.457, "r²SCAN": 1.236, "PBEsol": 1.189, "LDA": 1.41, "one-shot HSE06": 1.157, "HSE06": 1.155}, {"member": "Hf0.5Zr0.5O2", "r²SCAN+rVV10": 1.503, "r²SCAN": 1.273, "PBEsol": 1.214, "LDA": 1.441, "one-shot HSE06": 1.178, "HSE06": 1.175}], "agreement": {"margin": 0.02, "all methods": {"on_each_member's_sign": {"agree": 3, "disagree": 0}, "on_each_pair's_order": {"agree": 2, "disagree": 0, "too_close_to_tell": 1}}, "r²SCAN against r²SCAN+rVV10": {"on_each_member's_sign": {"agree": 3, "disagree": 0}, "on_each_pair's_order": {"agree": 3, "disagree": 0}, "mean_difference": -0.23, "mean_absolute_difference_as_percent_of_the_mean_size": 15.3, "mean_absolute_difference_in_changes_between_members_as_percent_of_their_mean_size": 18.9}, "PBEsol against r²SCAN+rVV10": {"on_each_member's_sign": {"agree": 3, "disagree": 0}, "on_each_pair's_order": {"agree": 3, "disagree": 0}, "mean_difference": -0.29, "mean_absolute_difference_as_percent_of_the_mean_size": 19.3, "mean_absolute_difference_in_changes_between_members_as_percent_of_their_mean_size": 47.4}, "LDA against r²SCAN+rVV10": {"on_each_member's_sign": {"agree": 3, "disagree": 0}, "on_each_pair's_order": {"agree": 3, "disagree": 0}, "mean_difference": -0.0627, "mean_absolute_difference_as_percent_of_the_mean_size": 4.2, "mean_absolute_difference_in_changes_between_members_as_percent_of_their_mean_size": 33.7}, "one-shot HSE06 against r²SCAN+rVV10": {"on_each_member's_sign": {"agree": 3, "disagree": 0}, "on_each_pair's_order": {"agree": 3, "disagree": 0}, "mean_difference": -0.326, "mean_absolute_difference_as_percent_of_the_mean_size": 21.7, "mean_absolute_difference_in_changes_between_members_as_percent_of_their_mean_size": 54.7}, "HSE06 against r²SCAN+rVV10": {"on_each_member's_sign": {"agree": 3, "disagree": 0}, "on_each_pair's_order": {"agree": 2, "disagree": 0, "too_close_to_tell": 1}, "mean_difference": -0.328, "mean_absolute_difference_as_percent_of_the_mean_size": 21.8, "mean_absolute_difference_in_changes_between_members_as_percent_of_their_mean_size": 54.7}}}, {"quantity": "the film's energy over the compound's usual crystal, in meV per cation", "methods_and_checks": ["Single points, in VASP unless another code is named, on r²SCAN+rVV10 structures that the learned potential PET-MAD searched, at 0 K with static nuclei. One-shot HSE06 is HSE06's energy and levels on r²SCAN+rVV10's orbitals, without self-consistency. r²SCAN+rVV10's bare surface energies, as means over Wulff shapes, against 17 measured on oxides, nearly all by calorimetry on powders: 28% off on average (our mark is 25%), and 7 are too large in size; the changes between them are 79% off (mark 50%), and 37 of 49 go the right way. This missed our marks. The measurements disagree too: monoclinic ZrO2 has 3.45 J/m² by its heat of solution (Radha et al., 2009), and 1.93 by that of adsorbing water (Drazin and Castro, 2015). r²SCAN+rVV10's shifts of the outer atoms, against 18 from diffraction on TiO2, Al2O3, MgO and ZnO: 64% off on average (our mark is 40%), and 12 are too large in size; 16 of 18 have the right sign. This missed our marks. A search with twice the effort, from another seed, found a lower form, by over 0.02 J/m², in 0 of 40 bare films that keep their phase. The largest gain was 0.00 J/m², or 0% of their mean surface energy. The records give the forms so found, but a film with no such start may have missed as much."], "members": [{"member": "HfO2", "r²SCAN+rVV10": 669.2, "r²SCAN": 605.3, "PBEsol": 566.8, "LDA": 628.5, "one-shot HSE06": 574.1, "HSE06": 572.5}, {"member": "ZrO2", "r²SCAN+rVV10": 577.8, "r²SCAN": 518.1, "PBEsol": 500.3, "LDA": 554.9, "one-shot HSE06": 507.2, "HSE06": 505.1}, {"member": "Hf0.5Zr0.5O2", "r²SCAN+rVV10": 623.7, "r²SCAN": 561.9, "PBEsol": 533.6, "LDA": 591.4, "one-shot HSE06": 540.1, "HSE06": 538.2}], "agreement": {"margin": 3.0, "all methods": {"on_each_member's_sign": {"agree": 3, "disagree": 0}, "on_each_pair's_order": {"agree": 3, "disagree": 0}}, "r²SCAN against r²SCAN+rVV10": {"on_each_member's_sign": {"agree": 3, "disagree": 0}, "on_each_pair's_order": {"agree": 3, "disagree": 0}, "mean_difference": -61.8, "mean_absolute_difference_as_percent_of_the_mean_size": 9.9, "mean_absolute_difference_in_changes_between_members_as_percent_of_their_mean_size": 4.6}, "PBEsol against r²SCAN+rVV10": {"on_each_member's_sign": {"agree": 3, "disagree": 0}, "on_each_pair's_order": {"agree": 3, "disagree": 0}, "mean_difference": -90.0, "mean_absolute_difference_as_percent_of_the_mean_size": 14.4, "mean_absolute_difference_in_changes_between_members_as_percent_of_their_mean_size": 27.2}, "LDA against r²SCAN+rVV10": {"on_each_member's_sign": {"agree": 3, "disagree": 0}, "on_each_pair's_order": {"agree": 3, "disagree": 0}, "mean_difference": -32.0, "mean_absolute_difference_as_percent_of_the_mean_size": 5.1, "mean_absolute_difference_in_changes_between_members_as_percent_of_their_mean_size": 19.5}, "one-shot HSE06 against r²SCAN+rVV10": {"on_each_member's_sign": {"agree": 3, "disagree": 0}, "on_each_pair's_order": {"agree": 3, "disagree": 0}, "mean_difference": -83.1, "mean_absolute_difference_as_percent_of_the_mean_size": 13.3, "mean_absolute_difference_in_changes_between_members_as_percent_of_their_mean_size": 26.8}, "HSE06 against r²SCAN+rVV10": {"on_each_member's_sign": {"agree": 3, "disagree": 0}, "on_each_pair's_order": {"agree": 3, "disagree": 0}, "mean_difference": -85.0, "mean_absolute_difference_as_percent_of_the_mean_size": 13.6, "mean_absolute_difference_in_changes_between_members_as_percent_of_their_mean_size": 26.3}}}, {"quantity": "the film's gap, in eV", "methods_and_checks": ["Single points, in VASP unless another code is named, on r²SCAN+rVV10 structures that the learned potential PET-MAD searched, at 0 K with static nuclei. One-shot HSE06 is HSE06's energy and levels on r²SCAN+rVV10's orbitals, without self-consistency. The crystals' ionisation energies in HSE06, one-shot or self-consistent, against 9 from photoemission on oxides and GaN: 7% off on average (our mark is 10%), and 3 are too large in size; the changes between them are 71% off (mark 50%), and 24 of 27 go the right way. This missed our marks. A search with twice the effort, from another seed, found a lower form, by over 0.02 J/m², in 0 of 40 bare films that keep their phase. The largest gain was 0.00 J/m², or 0% of their mean surface energy. The records give the forms so found, but a film with no such start may have missed as much. One-shot gaps are wider than self-consistent ones by 10% in TiO2, 32% in CeO2, and within 5% of them in our other compounds that had both."], "members": [{"member": "HfO2", "r²SCAN+rVV10": 4.79, "one-shot HSE06": 6.03, "HSE06": 5.9}, {"member": "ZrO2", "r²SCAN+rVV10": 4.23, "one-shot HSE06": 5.46, "HSE06": 5.34}, {"member": "Hf0.5Zr0.5O2", "r²SCAN+rVV10": 4.39, "one-shot HSE06": 5.64, "HSE06": 5.53}], "agreement": {"margin": 0.05, "all methods": {"on_each_member's_sign": {"agree": 3, "disagree": 0}, "on_each_pair's_order": {"agree": 3, "disagree": 0}}, "one-shot HSE06 against r²SCAN+rVV10": {"on_each_member's_sign": {"agree": 3, "disagree": 0}, "on_each_pair's_order": {"agree": 3, "disagree": 0}, "mean_difference": 1.24, "mean_absolute_difference_as_percent_of_the_mean_size": 27.7, "mean_absolute_difference_in_changes_between_members_as_percent_of_their_mean_size": 3.6}, "HSE06 against r²SCAN+rVV10": {"on_each_member's_sign": {"agree": 3, "disagree": 0}, "on_each_pair's_order": {"agree": 3, "disagree": 0}, "mean_difference": 1.12, "mean_absolute_difference_as_percent_of_the_mean_size": 25.1, "mean_absolute_difference_in_changes_between_members_as_percent_of_their_mean_size": 5.4}}}, {"quantity": "the crystal's ionisation energy through the film's faces, as their mean, in eV", "methods_and_checks": ["Single points, in VASP unless another code is named, on r²SCAN+rVV10 structures that the learned potential PET-MAD searched, at 0 K with static nuclei. One-shot HSE06 is HSE06's energy and levels on r²SCAN+rVV10's orbitals, without self-consistency. The crystals' ionisation energies in HSE06, one-shot or self-consistent, against 9 from photoemission on oxides and GaN: 7% off on average (our mark is 10%), and 3 are too large in size; the changes between them are 71% off (mark 50%), and 24 of 27 go the right way. This missed our marks. A search with twice the effort, from another seed, found a lower form, by over 0.02 J/m², in 0 of 40 bare films that keep their phase. The largest gain was 0.00 J/m², or 0% of their mean surface energy. The records give the forms so found, but a film with no such start may have missed as much. One-shot gaps are wider than self-consistent ones by 10% in TiO2, 32% in CeO2, and within 5% of them in our other compounds that had both."], "members": [{"member": "HfO2", "r²SCAN+rVV10": 7.69, "one-shot HSE06": 8.39, "HSE06": 8.35}, {"member": "ZrO2", "r²SCAN+rVV10": 7.6, "one-shot HSE06": 8.31, "HSE06": 8.27}, {"member": "Hf0.5Zr0.5O2", "r²SCAN+rVV10": 7.65, "one-shot HSE06": 8.35, "HSE06": 8.3}], "agreement": {"margin": 0.05, "all methods": {"on_each_member's_sign": {"agree": 3, "disagree": 0}, "on_each_pair's_order": {"agree": 1, "disagree": 0, "too_close_to_tell": 2}}, "one-shot HSE06 against r²SCAN+rVV10": {"on_each_member's_sign": {"agree": 3, "disagree": 0}, "on_each_pair's_order": {"agree": 1, "disagree": 0, "too_close_to_tell": 2}, "mean_difference": 0.703, "mean_absolute_difference_as_percent_of_the_mean_size": 9.2, "mean_absolute_difference_in_changes_between_members_as_percent_of_their_mean_size": 11.1}, "HSE06 against r²SCAN+rVV10": {"on_each_member's_sign": {"agree": 3, "disagree": 0}, "on_each_pair's_order": {"agree": 1, "disagree": 0, "too_close_to_tell": 2}, "mean_difference": 0.66, "mean_absolute_difference_as_percent_of_the_mean_size": 8.6, "mean_absolute_difference_in_changes_between_members_as_percent_of_their_mean_size": 22.2}}}, {"quantity": "the mean surface stress, in N/m", "methods_and_checks": ["Single points, in VASP unless another code is named, on r²SCAN+rVV10 structures that the learned potential PET-MAD searched, at 0 K with static nuclei. One-shot HSE06 is HSE06's energy and levels on r²SCAN+rVV10's orbitals, without self-consistency. It hasn't been checked against measurements. A search with twice the effort, from another seed, found a lower form, by over 0.02 J/m², in 0 of 40 bare films that keep their phase. The largest gain was 0.00 J/m², or 0% of their mean surface energy. The records give the forms so found, but a film with no such start may have missed as much."], "members": [{"member": "HfO2", "r²SCAN+rVV10": 5.72}, {"member": "ZrO2", "r²SCAN+rVV10": 4.94}, {"member": "Hf0.5Zr0.5O2", "r²SCAN+rVV10": 5.33}]}]}